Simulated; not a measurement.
{"formula": "La4MgSi3O13", "space_group": "P6_3", "property": "lattice thermal conductivity", "of": {"temperature_K": 600}, "method": {"name": "the phonons' Boltzmann equation with three-phonon, four-phonon and isotope scattering, and wave-like tunnelling between branches, on forces from r²SCAN", "program": "The DFT code, phono3py 4.13 and FourPhonon 1.3, with our own scripts for the force constants", "known_error": "In our test of r²SCAN near 300 K on 7 crystals with such strongly damped phonons, it was typically a factor of 1.4 from the measured value, and mostly too low."}, "notes": ["The crystal is taken as perfectly ordered, and any mixing of its elements on one kind of site, as in a solid solution, would usually lower the conductivity, and greatly if their masses differ widely.", "The conductivity is a mean over directions, for the perfect lattice as it is at 0 K, whether or not that survives to this temperature.", "The force constants were fitted to the forces in 48 randomly displaced supercells, with Born charges found by perturbation theory with r²SCAN.", "The strongest bonds set the cubic forces' share, which says little of a loosely held atom.", "The carriers' medians are weighted by the heat that each mode carries, and that of the free path needn't be the product of the other two. These medians follow whichever modes still carry the heat, so more scattering can raise them.", "Branches are counted from the lowest at each wavevector.", "The phonons' mesh has 125 wavevectors, and a listed mode's share of the heat is that of all its equivalent wavevectors together. The modes nearest Γ also stand for the longer waves that the mesh misses, so their shares, and those of the lowest frequencies, depend on the mesh. The four-phonon rates are sampled at random, so the lifetime and share of a mode that is scattered mostly that way can be far off.", "Tunnelling between branches is in the conductivity, and is left out of the shares of the heat and of the medians.", "An element's sites are numbered in the order in which the structure lists them.", "Wavevectors q are in the reciprocal axes of the conventional cell.", "The remaining notes are on the crystal's structure and ground state.", "The gap in r²SCAN is typically 20 to 30% too narrow, by our tests."], "caution": "Some of these results are doubtful; see the notes after them.", "structure": {"cell": {"a": 9.561, "c": 6.989}, "sites": [["La", "2b", "1/3", "2/3", 0], ["La", "6c", 0.015, 0.244, 0.2535], ["Mg", "2b", "1/3", "2/3", 0.4952], ["Si", "6c", 0.0284, 0.4059, 0.7567], ["O", "2a", 0, 0, 0.3274], ["O", "6c", 0.0488, 0.2926, 0.5963], ["O", "6c", 0.1117, 0.38, 0.948], ["O", "6c", 0.1349, 0.5971, 0.707], ["O", "6c", 0.1631, 0.6615, 0.2866]], "relaxed_in": "r²SCAN", "starting_structure": "a guess, made by putting other elements into another crystal's structure, and relaxing or resizing it with learned potentials"}, "values": {"conductivity_W_per_m_K": 1.2, "conductivity_by_axis_W_per_m_K": {"a": 1.2, "b": 1.2, "c": 1.2}, "isotopically_pure_conductivity_W_per_m_K": 1.3, "conductivity_in_100_nm_grains_W_per_m_K": 1.2, "frequency_below_which_heat_is_carried_in_100_nm_grains_cm-1": {"50%": 56, "90%": 459}, "percent_of_heat_by_the_lowest_three_branches_in_100_nm_grains": 66, "lattice_thermal_diffusivity_mm2_per_s": 0.44, "isochoric_heat_capacity_MJ_per_m3_K": 2.84, "heat_carriers": {"median_free_path_nm": 6.7, "median_speed_km_per_s": 2.8, "median_lifetime_ps": 2.4, "percent_of_heat_capacity_that_carries_half_the_heat": 0.34}, "frequency_below_which_heat_is_carried_cm-1": {"50%": 51, "90%": 439}, "percent_of_heat_by_frequency_cm-1": {"0 to 100": 78, "100 to 200": 7, "200 to 300": 2, "300 to 400": 2, "400 to 500": 3, "500 to 600": 2, "600 to 700": 0, "700 to 800": 0, "800 to 900": 3, "over 900": 3}, "percent_of_heat_by_branch": {"1": 19, "2": 31, "3": 19, "4": 4, "5": 1, "6": 1, "7 to 126": 25}, "modes_that_carry_the_most_heat": [{"branch": 3, "at": "q = (1/5, 0, 0)", "equivalent_wavevectors": 6, "frequency_cm-1": 48, "speed_km_per_s": 5.6, "lifetime_ps": 3.0, "percent_of_heat": 10.4}, {"branch": 2, "at": "q = (1/5, 0, 0)", "equivalent_wavevectors": 6, "frequency_cm-1": 26, "speed_km_per_s": 3.2, "lifetime_ps": 8.2, "percent_of_heat": 9.5}, {"branch": 2, "at": "q = (1/5, 0, 1/5)", "equivalent_wavevectors": 12, "frequency_cm-1": 43, "speed_km_per_s": 3.3, "lifetime_ps": 3.5, "percent_of_heat": 8.5}, {"branch": 3, "at": "q = (0, 0, 1/5)", "equivalent_wavevectors": 2, "frequency_cm-1": 62, "speed_km_per_s": 6.1, "lifetime_ps": 3.5, "percent_of_heat": 6.7}, {"branch": 1, "at": "q = (1/5, 0, 0)", "equivalent_wavevectors": 6, "frequency_cm-1": 24, "speed_km_per_s": 2.8, "lifetime_ps": 7.2, "percent_of_heat": 6.5}, {"branch": 1, "at": "q = (1/5, 0, 1/5)", "equivalent_wavevectors": 12, "frequency_cm-1": 37, "speed_km_per_s": 2.7, "lifetime_ps": 2.6, "percent_of_heat": 4.6}, {"branch": 2, "at": "q = (1/5, 1/5, 1/5)", "equivalent_wavevectors": 12, "frequency_cm-1": 57, "speed_km_per_s": 3.0, "lifetime_ps": 2.2, "percent_of_heat": 3.7}, {"branch": 2, "at": "q = (2/5, 0, 1/5)", "equivalent_wavevectors": 12, "frequency_cm-1": 61, "speed_km_per_s": 2.9, "lifetime_ps": 1.8, "percent_of_heat": 2.6}], "heat_capacity_weighted_anharmonic_linewidth_percent_of_frequency": 7.3, "cubic_forces_at_classical_thermal_displacements_percent_of_harmonic": 20, "four_phonon_percent_of_heat_carrying_phonons_scattering": 17, "tunnelling_percent_of_conductivity": 59}, "ground_state": {"method": "r²SCAN", "program": "dft", "energy_above_hull_meV_per_atom": 0, "magnetic_order": "none"}, "notes_on_the_results": {"notes": ["The conductivity would be 11% higher without four-phonon scattering, and unchanged in the relaxation-time approximation.", "Our own correction for the longest sound waves, which phono3py's mesh samples poorly, gives 9% of the conductivity.", "The grains' walls are taken to scatter every phonon. The conductivity in grains includes 0.73 W/(m K) of tunnelling, which was calculated again with the walls' scattering added to the modes' widths.", "Tunnelling isn't calculated again for the mean values without four-phonon scattering and with one isotope of each element, but is held at 0.73 W/(m K).", "By the fitted force constants, the lowest optical mode at Γ is 73 cm⁻¹, moving the atoms mostly perpendicular to c, with 83% of its kinetic energy on La (80% on La2) and 14% on O; and the lowest mode of the waves that double the cell, at M, is 52 cm⁻¹, moving the atoms mostly along c, with 65% of its kinetic energy on La (50% on La2 and 15% on La1) and 23% on O. A mode can be low because its atoms are heavy, so these shares needn't show which atom is held most loosely.", "At 600 K its phonons are strongly damped. Heat then also shifts their frequencies, which is left out, and can change the value by a third or more.", "A separate calculation of its harmonic spectrum, by frozen waves, found no imaginary mode at its own wavevectors."]}, "run_times": {"this_property": ["Drawing of randomly displaced supercells: 4 s on 4 vCPUs (Intel Xeon).", "r²SCAN single point, 52 runs: from 9 s (168 atoms, 1 k-point) to 82 s (210 atoms, 2 k-points) on 16 vCPUs, summing to 20 min.", "r²SCAN DFPT permittivity and Born charges with their ground state (42 atoms, 36 k-points, further k-points of its own for the field's response): 25 s on 16 vCPUs (AMD EPYC).", "phono3py and FourPhonon, phonon Boltzmann transport with three-phonon scattering and randomly sampled four-phonon processes, after a fit of force constants to given forces (42 atoms, 125 three-phonon q-points): 7.6 min on 16 vCPUs (AMD EPYC).", "Together these used 7.6 vCPU-hours."]}}